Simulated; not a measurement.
{"formula": "HgZn2S3", "space_group": "Fdd2", "property": "point defect", "of": {"defect": "V on Zn's site", "site": ["Zn", "8a", 0, 0, 0.9994]}, "method": {"name": "r²SCAN supercell at one k-point, searched from several starting structures in PBEsol, corrected for its size, and set against HSE06's band edges", "program": "VASP 6.6.1, with our DFT code for the band edges and the permittivity, and pydefect 0.10.1 for the correction", "known_error": "Twenty-nine levels of Ti to Cu, nearly all in tetrahedral semiconductors, were 0.2 eV from measured ones on average, but both in gaps of over 3.5 eV were 0.8 too high; formation energies were 0.5 eV off for Schottky and Frenkel pairs, nearly all in halides, and a like calculation of neutral oxygen vacancies was 0.8 eV off."}, "notes": ["The remaining notes are on the crystal's structure and ground state.", "The gap in r²SCAN is typically 20 to 30% too narrow, by our tests."], "caution": "Some of these results are doubtful; see the notes after them.", "values": {"host_band_gap_eV": 2.11, "stable_charges": [3, 2, 1, 0], "transition_levels": [{"charges": "+3/+2", "above_valence_band_eV": 0.18, "below_conduction_band_eV": 1.92}, {"charges": "+2/+1", "above_valence_band_eV": 0.33, "below_conduction_band_eV": 1.77}, {"charges": "+1/0", "above_valence_band_eV": 1.85, "below_conduction_band_eV": 0.25}], "formation_energy_with_fermi_level_at_valence_band_top_eV": {"+3": -1.01, "+2": -0.82, "+1": -0.49, "0": 1.36}, "formation_energy_with_fermi_level_in_mid_gap_eV": 0.56, "growth_for_these_energies": {"favours_the_defect": "most", "chemical_potentials_from_elements_at_0_K_eV": {"V": -2.4, "Zn": -1.48}, "in_equilibrium_with": ["the phases into which the crystal would decompose, in its place", "elemental Hg", "solid HgS from the Materials Project", "solid ZnS from the Materials Project", "solid V₃S₄ from the Materials Project"]}, "unpaired_electrons": {"+3": 0, "+2": 1, "+1": 2, "0": 3}, "capture_of_a_carrier": {"charge_before": 2, "captures": "electron", "zero_phonon_line_eV": 1.77, "relaxation_energy_eV": 0.34, "mean_phonon_energy_meV": 36, "huang_rhys_factor": 9.7, "classical_barrier_to_nonradiative_capture_eV": 1.48, "emission_peak_if_radiative_eV": 1.43, "emission_width_at_300_K_eV": 0.34}}, "structure": {"cell": {"a": 7.88, "b": 23.652, "c": 11.056}, "sites": [["Hg", "16b", 0.0033, 0.1707, 0], ["Zn", "8a", 0, 0, 0.4993], ["Zn", "8a", 0, 0, 0.9994], ["Zn", "16b", 0.0003, 0.165, 0.4996], ["S", "16b", 0.0012, 0.2584, 0.1338], ["S", "16b", 0.0161, 0.4207, 0.6224], ["S", "16b", 0.0174, 0.0824, 0.617]], "relaxed_in": "r²SCAN", "starting_structure": "a calculated one from the Alexandria database"}, "ground_state": {"method": "r²SCAN", "program": "our DFT code", "energy_above_hull_meV_per_atom": 21, "magnetic_order": "none"}, "notes_on_the_results": {"notes": ["Charges from +3 to −1 were calculated, in a supercell of 72 atoms whose images lie 11.1 Å apart. There, at one mean-value k-point, away from Γ, VASP relaxed 29 defect structures with PBEsol, and then, with r²SCAN, the best at each charge that the defect held. A relaxation stops, often at its first step in the second functional, once it is predicted to gain under 4 meV more in the first or 8 meV in the second, and that gain is counted. One that runs out of steps may have up to 50 meV left. The size correction (after Kumagai and Oba) uses a static permittivity of 11.5 to 12.2 by axis. Of three sites it is on the one that is lowest at a charge of +3, by 0.24 and 0.45 eV in PBEsol. Its other charges were started only there, and on another site its levels may differ.", "Aligned by the mean electrostatic potential, HSE06's valence-band top lies 0.41 eV below r²SCAN's, and its conduction-band bottom 0.23 eV above r²SCAN's, whose gap is 1.46 eV with the supercell's settings. These values leave out spin–orbit coupling, which hardly changes the ground state's gap. Unless it is said below, a deep level stays put while those edges move, so its depth changes by that edge's shift.", "At a charge of +3, it has 4 S at 2.15 to 2.22 Å, where Zn had 4 S at 2.32 to 2.35 Å. At a charge of +2, with one unpaired electron and 82% of the atoms' spin on one V, it has 4 S at 2.22 to 2.28 Å, where Zn had 4 S at 2.32 to 2.35 Å. At a charge of +1, with two unpaired electrons and 89% of the atoms' spin on one V, it has 4 S at 2.30 to 2.35 Å, where Zn had 4 S at 2.32 to 2.35 Å. At a charge of 0, with three unpaired electrons and 89% of the atoms' spin on one V, it has 4 S at 2.37 to 2.40 Å, where Zn had 4 S at 2.32 to 2.35 Å.", "These energies put the crystal 21 meV per atom above its competing phases of other formulas, which is within the functional's error, so it is taken as level with them, which narrows the chemical potentials' range or fixes them.", "At a charge of +2 the defect can capture an electron from the conduction-band bottom, which frees 1.77 eV. The atoms then move, by 3.0 amu^½ Å in mass-weighted distance, and give 0.34 eV to phonons, so the emission peaks at 1.43 eV. Of that relaxation, 0.09 eV is the correction for the cell's size, mostly for the ions' polarisation beyond it. The motion and its forces are only those within the cell. By the forces that set off that motion, the phonons' mean energy is 36 meV, and so the Huang–Rhys factor is 9.7. That makes the band 0.26 eV wide at half its height in the cold, and 0.34 eV at 300 K. The two states' parabolas cross 1.5 eV up, which is the classical barrier to capture without light. Any error in HSE06's gap passes into these energies. Stiff modes rule the phonons' mean energy, so the Huang–Rhys factor is a lower bound. This isn't the light of a transition within V's own d or f shells, which wasn't calculated. In our tests in GaN, this method's emission peaks were 0.15 to 0.9 eV too low.", "At a charge of 0 at least one starting structure didn't settle, or rearranged the whole cell, and is left out. Where V has a partly filled d or f shell, its levels are less sure, since r²SCAN misplaces such a shell. That near the valence-band top, and at so high a charge, (+3/+2) may not lie in the gap at all, given the error of the correction for the cell's size.", "With the Fermi level less than 0.49 eV above the valence-band top its energy is below zero, so it would form until it had pushed the Fermi level back.", "The level (+3/+2) lies inside r²SCAN's own valence band, and would leave the gap if it moved with that edge to HSE06's. The level (+2/+1) lies inside r²SCAN's own valence band, and would leave the gap if it moved with that edge to HSE06's. The charge +2 is stable by only 0.08 eV, which is within this method's error, so it may not be stable at all. Only the nearest neighbours are listed, so longer bonds may be left out."]}, "run_times": {"this_property": ["Our DFT code, r²SCAN single point (24 atoms, 25 k-points): 24 s on 4 vCPUs (AMD EPYC).", "Our DFT code, HSE06 single point (24 atoms, 32 k-points): 2.3 min on 32 vCPUs (AMD EPYC).", "Our DFT code, r²SCAN single point with band energies (24 atoms, 48 k-points, bands at 4 k-points): 37 s on 4 vCPUs (AMD EPYC).", "Our DFT code, r²SCAN DFPT Γ-point phonons, permittivity and Born charges with their ground state (24 atoms, 48 k-points, further k-points of its own for the field's response): 6.1 min on 16 vCPUs (AMD EPYC).", "pydefect, finite-size charge corrections, 30 runs: 2 to 4 s each on 4 vCPUs, summing to 72 s.", "Its runs, timed or not, include those on the perfect crystal, and any on an element, but not those behind its hull of competing phases."]}}